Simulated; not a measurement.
{"formula": "CrW3S8", "space_group": "P-6m2", "property": "orbital make-up of the electronic states", "method": {"name": "r²SCAN+rVV10, with Löwdin's projections of the states", "program": "our DFT code", "known_error": "In our tests on 61 crystals, our DFT code and VASP agreed within 0.05 eV on a centre and 1 point on a share nine times in ten, but another choice of orbitals often changes a share by 10 to 60% of itself, and typically moves a centre by 0.1 eV, or by 0.3 for an early metal's d and 0.7 for a metal's p."}, "notes": ["Our DFT code projects the states on free atoms' orbitals, made orthogonal by Löwdin's method, and our own script averages over energy, so counts and shares are approximate.", "A shell's centre is the mean energy of the middle 80% of its filled states, over all its element's atoms, and its marks are the means around their 10% and 90% points. Its count includes its share of the bonds, so a formally empty shell has one too.", "Energies are from the Fermi level, and states are counted down to −17 eV. A shell may have gaps between its marks, so its centre is a mean and needn't be a level. Weight in a distant band can pull a mark far out, and the centre too.", "Densities of states are of both spins, and are converged to about 5%, except beside narrow peaks and in dips. Those at the Fermi level are averaged over about 0.1 eV, so beside a steep edge they take in its tail.", "The rest of the states lies in shells that aren't named, such as most elements' outer s, or in no orbital, as between the atoms. Most metals' empty p shells aren't projected on, so their neighbours' counts and shares take in part of that weight.", "These states are calculated without spin–orbit coupling, which would split W 5d.", "The remaining notes are on the crystal's structure and ground state.", "r²SCAN+rVV10 can give a metal moments that are too large, or that the real one lacks, and can choose the wrong order."], "caution": "The crystal's structure or ground state is in some doubt; see the notes after the results.", "structure": {"cell": {"a": 3.165, "c": 24.793}, "sites": [["Cr", "1a", 0, 0, 0], ["W", "1d", "1/3", "2/3", 0.5], ["W", "2g", 0, 0, 0.2488], ["S", "2g", 0, 0, 0.437], ["S", "2h", "1/3", "2/3", 0.0582], ["S", "2i", "2/3", "1/3", 0.1857], ["S", "2i", "2/3", "1/3", 0.3118]], "relaxed_in": "r²SCAN+rVV10", "starting_structure": "a calculated one, made by putting other elements into a structure from the Materials Project or the Crystallography Open Database and relaxing it with the learned potential PET-OMat"}, "values": {"filled_shells": {"Cr 3d": {"electrons_per_atom": 5.0, "centre_eV": -2.9, "lower_mark_eV": -7.0, "upper_mark_eV": -1.0}, "W 5d": {"electrons_per_atom": 4.9, "centre_eV": null, "lower_mark_eV": null, "upper_mark_eV": -1.1}, "S 3p": {"electrons_per_atom": 4.3, "centre_eV": -3.96, "lower_mark_eV": -6.5, "upper_mark_eV": -1.7}}, "states_at_the_fermi_level_per_eV_per_atom": 0.084, "mean_states_per_eV_per_atom_in_ranges_from_the_fermi_level": {"−1.5 to 0 eV": 0.4, "−0.3 to 0 eV": 0.048, "0 to 0.3 eV": 0.16, "0 to 1.5 eV": 0.13}, "shares_at_the_fermi_level_percent": {"Cr 3d": 52, "S 3p": 34, "W 5d": 10, "the rest": 5}, "states_at_the_fermi_level_per_eV_per_atom_of_its_element": {"Cr 3d": 0.52, "W 5d": 0.033, "S 3p": 0.043}}, "ground_state": {"method": "r²SCAN+rVV10", "program": "our DFT code", "energy_above_hull_meV_per_atom": 48, "magnetic_order": "antiferromagnetic"}, "notes_on_the_results": {"notes": ["Part of W 5d lies far down, among the s bands, which pull its lower mark down to −9.6 eV, and can pull its centre too, which comes out at −3.83 eV, so neither is given as a value.", "Within 1.5 eV of the Fermi level the density of states, per eV and atom and averaged over about 0.1 eV, is highest (0.99) at −1.40 eV. Unaveraged, it is under 0.002, as in a gap or a very light band, from about +0.81 to +1.16 eV.", "The remaining notes are on the crystal's structure and ground state.", "A non-collinear magnetic order, of which none was calculated, is likely to be lower.", "In its magnetic order, a distortion shifts atoms by up to 0.01 Å, which is averaged out in the structure that is given.", "The ground state's bands, in r²SCAN+rVV10, touch or overlap only slightly, and that functional can close a real gap."]}, "run_times": {"this_property": ["Our DFT code, r²SCAN+rVV10 single point with density of states (48 atoms, 126 k-points, 396-point k-mesh for the density of states, spin-polarised): 11 min on 16 vCPUs (AMD EPYC)."]}}